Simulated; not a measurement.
{"series": "Al0.67Sc0.33N with n Y on cation sites, in a cell of 48 formula units, as a film at -2% strain", "what_changes": "the number n", "about": "These values are gathered from the members' own records, and the series may have further members that aren't given here. A pair of members is compared in the methods that have both. The methods disagree on it if two put it in opposite orders, each by more than any stated margin, and it's otherwise too close to tell if one is within that margin. Signs are counted likewise. A percentage is null where the mean size is within the margin. Agreement between methods doesn't show that they're right.", "quantities": [{"quantity": "the wurtzite phase's gap, in eV", "methods_and_checks": ["DFT, from structures that the learned potential PET-MAD proposed. Each semilocal functional has its own relaxations, and any other method is a single point on those of r²SCAN+rVV10. A film is a bulk cell, strained from its own composition's stress-free wurtzite phase. The gap counts a defect's level. The nearest checks against measurements follow. The HSE06 gap, against AlScN, AlBN, AlYN and ZnMgO films: 12% off on 13 values (mark 10%); the changes are 39% off; 7 of 8 go the right way. This missed our marks."], "members": [{"member": "n = 0 (Al32Sc16N48)", "r²SCAN+rVV10": 3.93, "r²SCAN": 3.96, "PBEsol": 3.48, "LDA": 3.45, "HSE06": 4.85}, {"member": "n = 4 (Al28Sc16Y4N48)", "r²SCAN+rVV10": 3.52, "r²SCAN": 3.55, "PBEsol": 3.09, "LDA": 3.08, "HSE06": 4.39}, {"member": "n = 8 (Al24Sc16Y8N48)", "r²SCAN+rVV10": 3.23, "r²SCAN": 3.26, "PBEsol": 2.82, "LDA": 2.78, "HSE06": 4.08}], "agreement": {"margin": 0.03, "all methods": {"on_each_member's_sign": {"agree": 3, "disagree": 0}, "on_each_pair's_order": {"agree": 3, "disagree": 0}}, "r²SCAN against r²SCAN+rVV10": {"on_each_member's_sign": {"agree": 3, "disagree": 0}, "on_each_pair's_order": {"agree": 3, "disagree": 0}, "mean_difference": 0.03, "mean_absolute_difference_as_percent_of_the_mean_size": 0.8, "mean_absolute_difference_in_changes_between_members_as_percent_of_their_mean_size": 0.0}, "PBEsol against r²SCAN+rVV10": {"on_each_member's_sign": {"agree": 3, "disagree": 0}, "on_each_pair's_order": {"agree": 3, "disagree": 0}, "mean_difference": -0.43, "mean_absolute_difference_as_percent_of_the_mean_size": 12.1, "mean_absolute_difference_in_changes_between_members_as_percent_of_their_mean_size": 5.7}, "LDA against r²SCAN+rVV10": {"on_each_member's_sign": {"agree": 3, "disagree": 0}, "on_each_pair's_order": {"agree": 3, "disagree": 0}, "mean_difference": -0.457, "mean_absolute_difference_as_percent_of_the_mean_size": 12.8, "mean_absolute_difference_in_changes_between_members_as_percent_of_their_mean_size": 5.7}, "HSE06 against r²SCAN+rVV10": {"on_each_member's_sign": {"agree": 3, "disagree": 0}, "on_each_pair's_order": {"agree": 3, "disagree": 0}, "mean_difference": 0.88, "mean_absolute_difference_as_percent_of_the_mean_size": 24.7, "mean_absolute_difference_in_changes_between_members_as_percent_of_their_mean_size": 10.0}}}, {"quantity": "the barrier to uniform reversal by the layered hexagonal structure, in meV per formula unit", "methods_and_checks": ["DFT, from structures that the learned potential PET-MAD proposed. Each semilocal functional has its own relaxations, and any other method is a single point on those of r²SCAN+rVV10. A film is a bulk cell, strained from its own composition's stress-free wurtzite phase. A barrier is its top over the starting state, so it leaves out the larger climb from any lower structure on the way. Barriers have no measured values. The nearest checks against measurements follow, for r²SCAN+rVV10. The steepest slope of a uniform reversal's energy against its polarisation, in stress-free cells, against alloy films' coercive fields: 4.0 times as large on 9 values (mark 50%). This missed our marks. In clamped AlScN it's 6 times. Films switch by nuclei and moving walls. That slope's relative changes, against those of coercive fields: the changes are 39% off; 12 of 14 go the right way. This met our marks."], "members": [{"member": "n = 0 (Al32Sc16N48)", "r²SCAN+rVV10": 378.6, "r²SCAN": 389.2, "PBEsol": 330.1, "LDA": 325.5, "HSE06": 374.9}, {"member": "n = 4 (Al28Sc16Y4N48)", "r²SCAN+rVV10": 349.7, "r²SCAN": 367.2, "PBEsol": 288.0, "LDA": 276.0, "HSE06": 354.6}, {"member": "n = 8 (Al24Sc16Y8N48)", "r²SCAN+rVV10": 276.5, "r²SCAN": 294.8, "PBEsol": 224.3, "LDA": 211.8, "HSE06": 279.7}], "agreement": {"margin": 2.0, "all methods": {"on_each_member's_sign": {"agree": 3, "disagree": 0}, "on_each_pair's_order": {"agree": 3, "disagree": 0}}, "r²SCAN against r²SCAN+rVV10": {"on_each_member's_sign": {"agree": 3, "disagree": 0}, "on_each_pair's_order": {"agree": 3, "disagree": 0}, "mean_difference": 15.5, "mean_absolute_difference_as_percent_of_the_mean_size": 4.6, "mean_absolute_difference_in_changes_between_members_as_percent_of_their_mean_size": 7.5}, "PBEsol against r²SCAN+rVV10": {"on_each_member's_sign": {"agree": 3, "disagree": 0}, "on_each_pair's_order": {"agree": 3, "disagree": 0}, "mean_difference": -54.1, "mean_absolute_difference_as_percent_of_the_mean_size": 16.2, "mean_absolute_difference_in_changes_between_members_as_percent_of_their_mean_size": 12.9}, "LDA against r²SCAN+rVV10": {"on_each_member's_sign": {"agree": 3, "disagree": 0}, "on_each_pair's_order": {"agree": 3, "disagree": 0}, "mean_difference": -63.8, "mean_absolute_difference_as_percent_of_the_mean_size": 19.1, "mean_absolute_difference_in_changes_between_members_as_percent_of_their_mean_size": 20.2}, "HSE06 against r²SCAN+rVV10": {"on_each_member's_sign": {"agree": 3, "disagree": 0}, "on_each_pair's_order": {"agree": 3, "disagree": 0}, "mean_difference": 1.47, "mean_absolute_difference_as_percent_of_the_mean_size": 1.2, "mean_absolute_difference_in_changes_between_members_as_percent_of_their_mean_size": 8.4}}}, {"quantity": "the barrier on the lowest free path found, in meV per formula unit", "methods_and_checks": ["DFT, from structures that the learned potential PET-MAD proposed. Each semilocal functional has its own relaxations, and any other method is a single point on those of r²SCAN+rVV10. A film is a bulk cell, strained from its own composition's stress-free wurtzite phase. A barrier is its top over the starting state, so it leaves out the larger climb from any lower structure on the way. On a free path the rows of atoms needn't reverse in step, so its barrier depends on the cell's size. The main method is r²SCAN+rVV10. The other methods have only the saddle that is highest in the main one. Barriers have no measured values. The nearest checks against measurements follow, for r²SCAN+rVV10. The steepest slope of a uniform reversal's energy against its polarisation, in stress-free cells, against alloy films' coercive fields: 4.0 times as large on 9 values (mark 50%). This missed our marks. In clamped AlScN it's 6 times. Films switch by nuclei and moving walls. That slope's relative changes, against those of coercive fields: the changes are 39% off; 12 of 14 go the right way. This met our marks."], "members": [{"member": "n = 0 (Al32Sc16N48)", "r²SCAN+rVV10": 70.1, "r²SCAN": 65.4, "PBEsol": 67.8, "LDA": 71.6, "HSE06": 63.3}, {"member": "n = 4 (Al28Sc16Y4N48)", "r²SCAN+rVV10": 73.7, "r²SCAN": 69.5, "PBEsol": 70.2, "LDA": 74.6, "HSE06": 67.4}, {"member": "n = 8 (Al24Sc16Y8N48)", "r²SCAN+rVV10": 55.1, "r²SCAN": 53.0, "PBEsol": 51.8, "LDA": 53.3, "HSE06": 51.3}], "agreement": {"margin": 2.0, "all methods": {"on_each_member's_sign": {"agree": 3, "disagree": 0}, "on_each_pair's_order": {"agree": 3, "disagree": 0}}, "r²SCAN against r²SCAN+rVV10": {"on_each_member's_sign": {"agree": 3, "disagree": 0}, "on_each_pair's_order": {"agree": 3, "disagree": 0}, "mean_difference": -3.67, "mean_absolute_difference_as_percent_of_the_mean_size": 5.5, "mean_absolute_difference_in_changes_between_members_as_percent_of_their_mean_size": 14.0}, "PBEsol against r²SCAN+rVV10": {"on_each_member's_sign": {"agree": 3, "disagree": 0}, "on_each_pair's_order": {"agree": 3, "disagree": 0}, "mean_difference": -3.03, "mean_absolute_difference_as_percent_of_the_mean_size": 4.6, "mean_absolute_difference_in_changes_between_members_as_percent_of_their_mean_size": 6.5}, "LDA against r²SCAN+rVV10": {"on_each_member's_sign": {"agree": 3, "disagree": 0}, "on_each_pair's_order": {"agree": 3, "disagree": 0}, "mean_difference": 0.2, "mean_absolute_difference_as_percent_of_the_mean_size": 2.1, "mean_absolute_difference_in_changes_between_members_as_percent_of_their_mean_size": 17.7}, "HSE06 against r²SCAN+rVV10": {"on_each_member's_sign": {"agree": 3, "disagree": 0}, "on_each_pair's_order": {"agree": 3, "disagree": 0}, "mean_difference": -5.63, "mean_absolute_difference_as_percent_of_the_mean_size": 8.5, "mean_absolute_difference_in_changes_between_members_as_percent_of_their_mean_size": 16.1}}}, {"quantity": "the polarisation that reverses by the layered hexagonal structure, in μC/cm²", "methods_and_checks": ["DFT, from structures that the learned potential PET-MAD proposed. Each semilocal functional has its own relaxations, and any other method is a single point on those of r²SCAN+rVV10. A film is a bulk cell, strained from its own composition's stress-free wurtzite phase. The nearest checks against measurements follow, for r²SCAN+rVV10. The polarisation, against the remanent one of AlScN, AlBN, AlYN, AlGdN, GaScN and ZnMgO films: 7% off on 15 values (mark 10%); the changes are 37% off; 6 of 6 go the right way. This met our marks."], "members": [{"member": "n = 0 (Al32Sc16N48)", "r²SCAN+rVV10": 123.3, "r²SCAN": 123.6, "PBEsol": 122.1, "LDA": 123.2}, {"member": "n = 4 (Al28Sc16Y4N48)", "r²SCAN+rVV10": 114.8, "r²SCAN": 115.2, "PBEsol": 113.2, "LDA": 113.8}, {"member": "n = 8 (Al24Sc16Y8N48)", "r²SCAN+rVV10": 104.4, "r²SCAN": 105.5, "PBEsol": 101.9, "LDA": 101.3}], "agreement": {"margin": 0.3, "all methods": {"on_each_member's_sign": {"agree": 3, "disagree": 0}, "on_each_pair's_order": {"agree": 3, "disagree": 0}}, "r²SCAN against r²SCAN+rVV10": {"on_each_member's_sign": {"agree": 3, "disagree": 0}, "on_each_pair's_order": {"agree": 3, "disagree": 0}, "mean_difference": 0.6, "mean_absolute_difference_as_percent_of_the_mean_size": 0.5, "mean_absolute_difference_in_changes_between_members_as_percent_of_their_mean_size": 4.2}, "PBEsol against r²SCAN+rVV10": {"on_each_member's_sign": {"agree": 3, "disagree": 0}, "on_each_pair's_order": {"agree": 3, "disagree": 0}, "mean_difference": -1.77, "mean_absolute_difference_as_percent_of_the_mean_size": 1.5, "mean_absolute_difference_in_changes_between_members_as_percent_of_their_mean_size": 6.9}, "LDA against r²SCAN+rVV10": {"on_each_member's_sign": {"agree": 3, "disagree": 0}, "on_each_pair's_order": {"agree": 3, "disagree": 0}, "mean_difference": -1.4, "mean_absolute_difference_as_percent_of_the_mean_size": 1.2, "mean_absolute_difference_in_changes_between_members_as_percent_of_their_mean_size": 15.9}}}]}